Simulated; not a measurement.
{"formula": "Sc3Rh2Zn", "space_group": "P4/mmm", "property": "electric field gradients and quadrupole couplings", "method": {"name": "r²SCAN", "program": "dft", "known_error": "In our tests on 74 crystals, 83 quadrupole couplings of various elements lay typically 10% from the measured ones, and within 25% four times in five, though small ones can be far off."}, "notes": ["The gradients are for atoms at rest. Vzz is the tensor's principal value of largest size. A coupling is the size of eQVzz/h, for the isotope's tabulated quadrupole moment Q (Stone, IAEA, INDC(NDS)-0833, 2021). A site's number counts its element's sites in the structure's order."], "caution": "Some of these results are doubtful; see the notes after them.", "values": {"sites": {"Sc1": {"Vzz_1e21_V_per_m2": -0.52, "asymmetry": 0.0, "Vzz_axis": "along c", "isotope": "45Sc", "quadrupole_coupling_size_MHz": 2.79, "highest_NQR_line_MHz": 0.597}, "Sc2": {"Vzz_1e21_V_per_m2": -0.54, "asymmetry": 0.0, "Vzz_axis": "along c", "isotope": "45Sc", "quadrupole_coupling_size_MHz": 2.86, "highest_NQR_line_MHz": 0.614}, "Rh": {"Vzz_1e21_V_per_m2": -1.04, "asymmetry": 0.0}, "Zn": {"Vzz_1e21_V_per_m2": 1.71, "asymmetry": 0.0, "isotope": "67Zn", "quadrupole_coupling_size_MHz": 5.06, "highest_NQR_line_MHz": 1.52}}}, "structure": {"cell": {"a": 3.217, "c": 9.972}, "sites": [["Sc", "1a", 0, 0, 0], ["Sc", "2g", 0, 0, 0.3229], ["Rh", "2h", 0.5, 0.5, 0.1638], ["Zn", "1d", 0.5, 0.5, 0.5]], "relaxed_in": "r²SCAN", "starting_structure": "a calculated one from the Alexandria database"}, "ground_state": {"method": "r²SCAN", "program": "dft", "energy_above_hull_meV_per_atom": 5, "magnetic_order": "none"}, "notes_on_the_results": {"notes": ["At Rh and Zn, a coarser mesh of k-points may change the gradient by up to a quarter, or by 0.04 × 10²¹ V/m² where it is small."]}, "run_times": {"this_property": ["r²SCAN single point with electric field gradients (6 atoms, 3,888 k-points): 12 s on 16 vCPUs (AMD EPYC).", "r²SCAN single point with electric field gradients (6 atoms, 1,800 k-points): 26 s on 4 vCPUs (Intel Xeon).", "Together these used 4.9 vCPU-minutes."]}}